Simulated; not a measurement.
{"property": "adsorption energy", "adsorbate": "MoO2Cl2", "adsorbate_name": "dichlorodioxomolybdenum", "adsorbate_formula": "Cl2MoO2", "surface": "bare NiSi(010), in the setting Pnma, whose b is the shortest axis", "series": ["Adsorption of compounds of Mo on bare NiSi(010), in the setting Pnma, whose b is the shortest axis, changing the ligands", "Adsorption of MoO2Cl2 on bare silicides and aluminides, changing the compound"], "definition": "The energy of the slab with one adsorbate, less those of the relaxed clean slab and the free adsorbate, so that a negative one means binding. It has no zero-point, thermal or spin–orbit term.", "method": "Plane-wave PAW DFT, with a dipole correction and Gaussian smearing of 0.2 eV, extrapolated to none. r²SCAN+rVV10 relaxed the slabs at a cutoff of 570 eV with a shifted 2×2 mesh, and their energies are single points with a shifted 3×3 mesh. rev-vdW-DF2 and vdW-DF2 each relaxed the lowest structure and its references again, with no search of its own (so a looser form may be lower in it) and with the slab scaled to its own lattice, at 510 eV (570 for vdW-DF2). The free adsorbate is in a box, at Γ with 0.01 eV of smearing. The DFT code's cutoffs are the middle of a smooth edge, and its single points have its search for lower electronic states. The slab's runs have no spin, and that with the adsorbate was tested for a magnetic state.", "slab": "The slab was cut from the bulk crystal, with 5 atomic layers. The lowest 2 are held at the bulk's places. Its cell has 40 Ni and 40 Si, and one adsorbate on one side, which is 0.89 per nm².", "search": "The learned potential PET-MAD with D3 and another learned potential proposed poses from 208 starts and 48 further moves. DFT took a few steps in 13 trials, and went on to relax 5. The search was for the whole molecule, and didn't look for its reactions, whose products may lie much lower. Starts were put in contact, so a barrier may lie between the gas and a structure here.", "known_errors": "This sort of face wasn't checked against measurements. On others r²SCAN+rVV10 mostly bound small adsorbates too strongly, with mean errors of 23% for atoms, radicals and CO on bare metals, 31% for other molecules there and 41% on bare conducting compounds. Against the RPA on its own structures, on Cu, Ru, Mo and TiN, r²SCAN+rVV10 bound molecules more strongly by 0.42 eV on average (44%, in 38 cases), and atoms and radicals by 0.45 eV (12%, in 17). rev-vdW-DF2 did so by 21% and 13%. In 70 random cases, two searches that were at least as thorough as this one differed by over 0.05 eV in five (by up to 1.2 eV, or about 50%), and in a sixth only one of them found a minimum with the molecule whole. So a lower structure is missed in a few per cent or more. In 25 cases, 1.3 to 2 times the area moved the energy by 0.02 eV on average (1%), and 0.19 at most. On ten metallic faces two more held layers moved CO's and O's energies by 0.06 eV on average (2%), and by 0.13 at most.", "notes": ["This five-layer slab takes a (1×2) distortion of up to 0.5 Å, which is calculated and not a measured one, and an adsorbate can change it.", "The energies here count from a higher, metastable form."], "doubts": ["Some of these results are doubtful; see the notes after them."], "adsorption_energy_eV": {"r²SCAN+rVV10": -3.96, "rev-vdW-DF2": -3.31, "vdW-DF2": -1.83}, "agreement": "The 3 functionals agree on the sign. They span 2.13 eV, or 54% of r²SCAN+rVV10's value.", "log10_of_the_desorption_rate_per_s": {"about": "Only an estimate, which takes the binding energy for the barrier. Its prefactor of 1e16 per second is assumed, and could be off by two or three powers of ten. Each 0.1 eV of error in the energy is about another, and r²SCAN+rVV10 mostly binds too strongly, so the true rate is probably higher, and may lie outside the range. A reaction may come first.", "150 °C": {"r²SCAN+rVV10": -31, "range_over_the_functionals": [-31, -6]}, "300 °C": {"r²SCAN+rVV10": -19, "range_over_the_functionals": [-19, 0]}}, "in_r²SCAN+rVV10": {"geometry": {"about": "A bond here is a distance within 0.4 Å of the sum of two covalent radii, or 0.3 Å with H.", "binding": "Its Mo is bonded to 2 Ni and 2 Si of the surface; 2 of its O are each bonded to 1 Si of the surface; 1 of its Cl is bonded to 1 Ni of the surface; 1 of its Cl is bonded to 1 Si of the surface.", "bonds_to_the_surface": {"adsorbate Mo (which had bonds to 2 Cl and 2 O) to surface Ni": {"ang": [2.62, 2.94], "bond_index_ICOBI": [0.26, 0.16]}, "adsorbate O (which had bonds to 1 Mo) to surface Si": {"ang": [1.66, 1.66], "bond_index_ICOBI": [0.76, 0.75]}, "adsorbate Mo (which had bonds to 2 Cl and 2 O) to surface Si": {"ang": [2.56, 2.79], "bond_index_ICOBI": [0.55, 0.43]}, "adsorbate Cl (which had bonds to 1 Mo) to surface Ni": {"ang": [2.29], "bond_index_ICOBI": [0.22]}, "adsorbate Cl (which had bonds to 1 Mo) to surface Si": {"ang": [2.17], "bond_index_ICOBI": [0.66]}}, "height_of_its_lowest_Mo_over_the_outermost_Ni_and_Si_ang": 1.46, "its_most_changed_bonds_free_and_adsorbed_ang": {"Mo–Cl": [[2.249, 2.648], [2.249, 2.373]], "Mo–O": [[1.675, 1.925], [1.675, 1.893]]}, "largest_move_in_the_slab_but_for_H_ang": {"Ni": 0.7}, "shortest_distance_to_its_periodic_images_ang": 5.75}, "parts_of_the_energy_eV": {"straining_the_slab": 0.66, "straining_the_adsorbate": 5.98, "between_its_periodic_images_without_the_slab": 0.01, "joining_the_two_in_those_shapes": -10.61}, "rVV10's_term_within_the_whole_eV": -0.6, "bader_charges_e": {"net_on_the_adsorbate's_atoms": -2.33, "at_its_closest_bonds_before_and_after": {"adsorbate O (which had bonds to 1 Mo)": [-0.75, -1.33], "adsorbate Cl (which had bonds to 1 Mo)": [-0.48, -0.53], "surface Si": [0.28, 1.09], "adsorbate Mo (which had bonds to 2 Cl and 2 O)": [2.46, 1.59]}}, "dipole_of_the_free_adsorbate_debye": 1.22, "work_function_clean_and_covered_eV": [4.81, 5.0], "d_band_centre_of_the_clean_site_from_the_fermi_level_eV": {"Ni": -1.97}, "vibrations": {"about": "Harmonic and unscaled. The slab is fixed but for atoms bonded to the adsorbate (unless 6.5 or more times as heavy as their partner), so some modes are partly the slab's. The zero-point change is with all of it fixed. The adsorbed list has only modes with over 12% of their kinetic energy on the adsorbate, so it may lack the Mo–Ni, Mo–Si and Si–Cl stretching against the surface, in which mostly the slab's lighter atom moves. Modes against the surface are rough, and those under 100 cm⁻¹ aren't listed.", "free_per_cm": [1036, 1007, 458, 440, 344, 240, 207, 177, 117], "adsorbed_per_cm": [798, 775, 611, 539, 427, 352, 340, 334, 324, 318, 293, 290, 274, 266, 261, 245, 237, 225, 210, 201, 192, 182, 173, 153, 146, 140, 118, 117], "change_of_zero_point_energy_on_adsorption_eV": 0.03}, "other_relaxed_structures": [{"binding": "Its Mo is bonded to 1 Ni and 1 Si of the surface; 2 of its O are each bonded to 1 Si of the surface; 1 of its Cl is bonded to 1 Ni of the surface.", "closest_bonds": ["adsorbate Mo (which had bonds to 2 Cl and 2 O) to surface Si, 2.53 Å", "adsorbate O (which had bonds to 1 Mo) to surface Si, 1.68 Å"], "energy_from_the_same_zero_eV": -3.76}, {"binding": "Its Mo is bonded to 1 Si of the surface; 1 of its O is bonded to 1 Si of the surface; 1 of its Cl is bonded to 1 Ni of the surface; 1 of its Cl is bonded to 1 Si of the surface.", "closest_bonds": ["adsorbate Mo (which had bonds to 2 Cl and 2 O) to surface Si, 2.49 Å", "adsorbate O (which had bonds to 1 Mo) to surface Si, 1.63 Å"], "energy_from_the_same_zero_eV": -3.67}, {"binding": "It is split into ClMoO2 (bonded to the surface's Ni and Si) and Cl (bonded to the surface's Si). Within the adsorbate 1 Mo–Cl bond opened. Within the slab 4 Ni–Si bonds formed.", "energy_from_the_same_zero_eV": -3.97}], "structure": {"about": "In Å, from the slab's nearest atom, with z along the outward normal.", "cell_ang": [[10.179, 0.0, 0.0], [0.0, 11.095, 0.0], [0.0, 0.0, 28.0]], "adsorbate": ["Mo 0.24 2.51 1.34", "O -1.68 2.48 1.37", "O 0.32 0.62 1.50", "Cl 0.47 4.53 2.56", "Cl 2.79 2.23 2.00"], "nearest_atoms_of_the_slab": ["Si 0.00 0.00 0.00", "Si -2.48 2.92 -0.02", "Si 2.38 2.98 0.01", "Ni 0.89 4.84 0.34", "Si -0.36 3.55 -1.17", "Ni 0.95 1.69 -1.40", "Ni -1.56 1.24 -1.49", "Ni -1.71 5.20 -0.24", "Ni -1.72 -1.44 -0.07", "Ni 0.87 -2.12 -0.29", "Ni -4.25 4.31 -0.13", "Si 1.90 -0.44 -1.50", "Si -0.02 6.82 -0.20", "Ni 3.49 1.22 -1.47", "Ni 3.43 5.09 -0.26", "Ni -4.12 1.81 -1.36", "Si 5.05 0.07 -0.15"]}}, "as_the_other_functionals_relaxed_it": {"rev-vdW-DF2": {"lattice_longer_by_percent": 0.9, "binding": "Its Mo is bonded to 2 Ni and 2 Si of the surface; 2 of its O are each bonded to 1 Si of the surface; 1 of its Cl is bonded to 1 Ni of the surface; 1 of its Cl is bonded to 1 Si of the surface. Within the slab 4 Ni–Si bonds formed.", "bond_from_its_Mo_to_Ni_ang": 2.62, "clean_slab's_largest_move_from_r²SCAN+rVV10's_scaled_one_ang": 0.5}, "vdW-DF2": {"lattice_longer_by_percent": 4.0, "binding": "2 of its O are each bonded to 1 Si of the surface; its Mo is bonded to 2 Ni and 2 Si of the surface; 1 of its Cl is bonded to 1 Si of the surface; 1 of its Cl is bonded to 1 Ni of the surface. Within the slab 2 Ni–Si bonds formed.", "bond_from_its_O_to_Si_ang": 1.67, "clean_slab's_largest_move_from_r²SCAN+rVV10's_scaled_one_ang": 0.5}}, "orbital_levels_from_the_vacuum_eV": {"about": "An empty level within 1.2 eV of the vacuum is left out.", "r²SCAN+rVV10": {"free_adsorbate": {"highest_filled": -8.68, "lowest_empty": -4.51}}}, "notes_on_the_results": {"doubts": ["In rev-vdW-DF2 an atom of the slab far from the adsorbate moved by 0.5 Å, so that value may depend on the size of the cell, and compare two forms of the slab.", "In vdW-DF2 an atom of the slab far from the adsorbate moved by 0.6 Å, so that value may depend on the size of the cell, and compare two forms of the slab."]}, "runs_below": "They are those on the slab with its adsorbate, and any that ran out of memory. The references' had like inputs, and are left out with their warnings. The first steps were stopped after six on purpose, which the DFT code can call a failure.", "run_times": ["relaxations with a learned potential, and not DFT (85 atoms): 40 s on one shared H100.", "search for poses with the learned potential PET-MAD-S 1.6.0 and D3 (85 atoms): 1,200 s on 16 vCPUs (AMD EPYC).", "r²SCAN+rVV10 first steps from several poses in the DFT code, 4 runs (85 atoms): 384 to 963 s each on 8 vCPUs (AMD EPYC).", "r²SCAN+rVV10 relaxation, 4 runs (85 atoms): 99 to 215 s each on 8 vCPUs (AMD EPYC).", "r²SCAN+rVV10 forces at displaced structures, for vibrations, in the DFT code (85 atoms): 5,328 s on 8 vCPUs (AMD EPYC).", "r²SCAN+rVV10 single point (85 atoms): 1,178 s on 16 vCPUs (AMD EPYC).", "r²SCAN+rVV10 single point, 3 runs (85 atoms): 466 to 625 s each on 8 vCPUs (AMD EPYC).", "rev-vdW-DF2 relaxation (85 atoms): 171 s on 8 vCPUs (AMD EPYC).", "rev-vdW-DF2 single point (85 atoms): 134 s on 8 vCPUs (AMD EPYC).", "vdW-DF2 relaxation (85 atoms): 337 s on 8 vCPUs (AMD EPYC).", "vdW-DF2 single point (85 atoms): 176 s on 8 vCPUs (AMD EPYC)."]}